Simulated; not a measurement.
{"formula": "Sr3P3N7", "space_group": "P2/c", "property": "quasiparticle band gap", "method": {"name": "G₀W₀ from r²SCAN, without phonons or spin–orbit coupling, but for the values that name the coupling", "program": "dft", "known_error": "In our tests on 44 semiconductors without heavy atoms, none an oxide, G₀W₀ from r²SCAN missed the measured band gap by 0.15 eV on average, and was more often too wide."}, "notes": ["For the gap with spin–orbit coupling, each band edge is moved as the coupling moves it in r²SCAN.", "Excitons absorb light below this gap: by some tens of meV in a covalent semiconductor, by up to several tenths of an eV in an oxide, and by 1 to 4 eV where molecular ions or separate groups, such as NO₂⁻ or VO₄³⁻, hold them.", "The DFT code gives the quasiparticle levels, and our own scripts extrapolate them in plane waves and k-points and interpolate them onto a denser mesh of k-points.", "Coordinates of k are in the reciprocal axes of the conventional cell."], "values": {"band_gap_eV": 5.15, "gap_type": "indirect", "valence_top_at": "near k = (0.09, 0.47, −0.46)", "conduction_bottom_at": "zone-boundary point k = (0.5, 0.5, 0)", "least_direct_gap_eV": 5.32, "least_direct_gap_at": "near k = (0.06, 0, 0.44)", "numerical_error_eV": 0.08, "quasiparticle_weight_at_valence_top": 0.79, "quasiparticle_weight_at_conduction_bottom": 0.84, "gap_between_the_same_states_in_r²SCAN_eV": 3.73, "gap_between_the_same_states_with_bare_exchange_eV": 11.6, "band_gap_with_spin_orbit_eV": 5.15, "least_direct_gap_with_spin_orbit_eV": 5.32}, "structure": {"cell": {"a": 6.897, "b": 7.439, "c": 7.09, "beta": 104.86}, "sites": [["Sr", "2e", 0, 0.0387, 0.25], ["Sr", "4g", 0.2371, 0.3964, 0.9497], ["P", "2f", 0.5, 0.1313, 0.25], ["P", "4g", 0.3257, 0.2068, 0.5754], ["N", "2f", 0.5, 0.7004, 0.25], ["N", "4g", 0.1094, 0.283, 0.5694], ["N", "4g", 0.3267, 0.014, 0.0996], ["N", "4g", 0.3826, 0.2669, 0.3667]], "relaxed_in": "r²SCAN", "starting_structure": "a calculated one from the Open Quantum Materials Database"}, "ground_state": {"method": "r²SCAN", "program": "dft", "energy_above_hull_meV_per_atom": 0, "band_gap_eV": 3.73, "magnetic_order": "none"}, "notes_on_the_results": {"notes": ["On 20 k-points, with the screening and the empty bands cut off at 100 eV, G₀W₀'s gap is an unconverged 4.70 eV. Extrapolating the mesh, from 8 and 20 points, changes that by 0.00 eV. Extrapolating the basis, by runs with harder PAW files and cutoffs of up to 260 eV on a coarser mesh, and by a remainder that is fitted to higher cutoffs in small cells, changes it by +0.45 eV. An edge lies between the mesh's points, where the correction is interpolated. The numerical error is about ±0.08 eV, mostly from the basis.", "Spin–orbit coupling changes r²SCAN's gap by under 0.02 eV."]}, "run_times": {"this_property": ["G₀W₀@r²SCAN quasiparticle energies with their ground state, 4 runs (26 atoms): from 20 s (2 k-points, 878 bands, 100 eV screening cutoff) to 88 s (2 k-points, 1,772 bands, 165 eV screening cutoff) on 4 vCPUs (Intel Xeon), summing to 3.9 min.", "G₀W₀@r²SCAN quasiparticle energies with their ground state, 2 runs (26 atoms): 46 s (20 k-points, 878 bands, 100 eV screening cutoff) and 59 s (2 k-points, 3,427 bands, 260 eV screening cutoff) on 16 vCPUs (Intel Xeon).", "r²SCAN single point with band energies, 2 runs (26 atoms, 30 k-points): 16 s (bands at 7 k-points) and 17 s (bands at 3 k-points) on 4 vCPUs (Intel Xeon).", "r²SCAN+SOC single point with band energies (26 atoms, 30 k-points, with a search for the band edges over many further k-points): 37 s on 16 vCPUs (Intel Xeon).", "Together these used 56 vCPU-minutes."]}}